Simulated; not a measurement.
{"formula": "Ca3Ag3Ga", "space_group": "C2/m", "property": "orbital make-up of the electronic states", "method": {"name": "r²SCAN, with Löwdin's projections of the states", "program": "our DFT code", "known_error": "In our tests on 61 crystals, our DFT code and VASP agreed within 0.05 eV on a centre and 1 point on a share nine times in ten, but another choice of orbitals often changes a share by 10 to 60% of itself, and typically moves a centre by 0.1 eV, or by 0.3 for an early metal's d and 0.7 for a metal's p."}, "notes": ["Our DFT code projects the states on free atoms' orbitals, made orthogonal by Löwdin's method, and our own script averages over energy, so counts and shares are approximate.", "A shell's centre is the mean energy of the middle 80% of its filled states, over all its element's atoms, and its marks are the means around their 10% and 90% points. Its count includes its share of the bonds, so a formally empty shell has one too.", "Energies are from the Fermi level, and states are counted down to −12 eV, or −17 for Ga 4s and Ga 4p. A shell may have gaps between its marks, so its centre is a mean and needn't be a level. Weight in a distant band can pull a mark far out, and the centre too.", "Densities of states are of both spins, and are converged to about 5%, except beside narrow peaks and in dips. Those at the Fermi level are averaged over about 0.1 eV, so beside a steep edge they take in its tail.", "The rest of the states lies in shells that aren't named, such as most elements' outer s, or in no orbital, as between the atoms. Most metals' empty p shells aren't projected on, so their neighbours' counts and shares take in part of that weight.", "The empty d shell of Ca is projected on for the shares, and not for the counts.", "The d shell of Ca is wide enough to take in part of the neighbours' states, so its weight at the Fermi level can be too high."], "structure": {"cell": {"a": 11.064, "b": 4.411, "c": 15.29, "beta": 109.5}, "sites": [["Ca", "4i", 0.0331, 0, 0.3883], ["Ca", "4i", 0.1054, 0, 0.9214], ["Ca", "4i", 0.2493, 0, 0.2347], ["Ag", "4i", 0.3612, 0, 0.4585], ["Ag", "4i", 0.3909, 0, 0.9216], ["Ag", "4i", 0.4607, 0, 0.7625], ["Ga", "4i", 0.2569, 0, 0.6051]], "relaxed_in": "r²SCAN", "starting_structure": "a calculated one from the Alexandria database"}, "values": {"filled_shells": {"Ag 4d": {"electrons_per_atom": 9.9, "centre_eV": -5.13, "lower_mark_eV": -5.7, "upper_mark_eV": -4.5}, "Ga 4s": {"electrons_per_atom": 1.6, "centre_eV": -6.11, "lower_mark_eV": -7.9, "upper_mark_eV": -1.7}, "Ga 4p": {"electrons_per_atom": 3.0, "centre_eV": -2.06, "lower_mark_eV": -5.3, "upper_mark_eV": -0.2}}, "states_at_the_fermi_level_per_eV_per_atom": 0.6, "mean_states_per_eV_per_atom_in_ranges_from_the_fermi_level": {"−1.5 to 0 eV": 0.41, "−0.3 to 0 eV": 0.57, "0 to 0.3 eV": 0.58, "0 to 1.5 eV": 0.62}, "shares_at_the_fermi_level_percent": {"Ca 3d": 36, "Ga 4p": 28, "Ag 4d": 3, "Ga 4s": 1, "the rest": 31}, "states_at_the_fermi_level_per_eV_per_atom_of_its_element": {"Ca 3d": 0.51, "Ag 4d": 0.047, "Ga 4s": 0.041, "Ga 4p": 1.19}}, "ground_state": {"method": "r²SCAN", "program": "our DFT code", "energy_above_hull_meV_per_atom": 40, "magnetic_order": "none"}, "notes_on_the_results": {"notes": ["Within 1.5 eV of the Fermi level the density of states, per eV and atom and averaged over about 0.1 eV, is highest (0.78) at the upper end of that range. Within 1.5 eV of the Fermi level it is lowest (0.32) at the lower end of that range."]}, "run_times": {"this_property": ["Our DFT code, r²SCAN single point with density of states, 2 runs (14 atoms, 9×9×9 k-mesh, 16×16×16 k-mesh for the density of states): 3.9 to 4.2 min each on 16 vCPUs (AMD EPYC).", "Of these, the runs added for the analysis of the shells (methods run: r²SCAN) used 62 vCPU-minutes.", "Of these, the runs added for the analysis of the Fermi level (methods run: r²SCAN) used 68 vCPU-minutes.", "A calculation may also rest on runs that weren't added for it."]}}